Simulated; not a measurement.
{"material": "amorphous Sb₄₈Te₅₂", "family": "selector and phase-change alloys", "design": {"base": "Sb", "second": "Te", "second_percent": 52, "third": null, "third_percent": 0, "fourth": null, "fourth_percent": 0}, "nominal_atomic_percent": {"Sb": 48.0, "Te": 52.0}, "method": "One cell of this glass, which learned potentials quenched from the melt and DFT then relaxed. One cell's values scatter about the glass's. The melts were cooled under a load, which was chosen to bring six trial glasses near their measured densities. So fast a quench leaves more disorder than a real glass has, and the composition may really crystallise or unmix. VASP then calculated the cells in r²SCAN+rVV10 at one k-point, without spin. A cell counts as relaxed if no force is over 0.15 eV/Å. A learned potential proposes how the ions follow a strain or a field, and directions in which it slides are pinned. That can leave one cell's modulus a fifth too high. The moduli are Voigt's averages, an upper bound. Neighbours are counted within 0.4 Å of the sum of their covalent radii but not across four-membered rings, and their means are over the atoms. The mean bond length averages each kind of bond's median. The formation energy is from the elements' crystals and molecules, whose runs had their own cutoff and k-meshes, with no correction. The electrons' responses are plain r²SCAN's. The spectrum is of independent electrons on a finer mesh, with the empty bands raised by HSE06's shift. Tauc's line is fitted where α is 100,000 to 400,000 per cm. The index is at 1550 nm, from that spectrum alone. The index leaves out the defects' absorption, below the Tauc gap or under 0.25 eV in r²SCAN. A nearly gapless cell's index can be a fifth from the others'.", "check_against_measurements": {"summary": "Against measurements on chalcogenide films and glasses, this method's mean error, and its root-mean-square error in a change, were: density 3% low and 4% (32 cases, and 1 with no value); Young's modulus 14% low and 20% (32 cases); index 7% high and 11% (18 cases); dielectric constant κ 4% high and 24% (8 cases, and 2 with no value); Tauc gap 22% low and 29% (27 cases). Over amorphous materials of all sorts, they were 1% high and 2% for 50 bond lengths, and 1% high and 13% for 53 coordination numbers. Between like materials the Tauc gap did no better than predicting no change. There were too few cases to judge dielectric constant κ. No formation energy or thermal conductivity was compared.", "properties": {"density": {"bar": "met", "least_change_taken_as_resolved": "10%"}, "Young's modulus": {"bar": "missed, with an error in a change of 20%, against a bar of 13% and 44% for predicting no change", "least_change_taken_as_resolved": "22%"}, "refractive index": {"bar": "missed, with an error in a change of 11%, against a bar of 3.5% and 22% for predicting no change", "least_change_taken_as_resolved": "13%"}, "mean bond length": {"bar": "missed, with an error in a change of 2.7% among films, against a bar of 2% and 22% for predicting no change", "least_change_taken_as_resolved": "4%"}, "mean coordination number": {"bar": "missed, with an error in a change of 13% (15% among films), against a bar of 10% and 69% for predicting no change", "least_change_taken_as_resolved": "17%"}}, "failed": {"Tauc gap, between like materials": "an error in a change of 29%, against a bar of 9% and 24% for predicting no change"}}, "atoms_in_the_cell": {"Sb": 48, "Te": 52}, "density_g_per_cm3": 5.894, "youngs_modulus_gpa": 20.891, "mean_coordination": 2.82, "mean_bond_length_angstrom": 2.908, "formation_energy_ev_per_atom": 0.027, "refractive_index": 5.803, "tauc_gap_ev": 0.466, "bulk_modulus_gpa": 18.069, "shear_modulus_gpa": 7.99, "hse06_gap_between_levels_at_gamma_ev": 0.697, "failures": ["It gave no response to a field. The electrons didn't reach self-consistency."], "structure_from_the_learned_potential": {"cubic_cell_side_angstrom": 14.944, "positions_angstrom": {"Sb": [[12.581, 12.198, 6.003], [8.724, 12.462, 12.365], [7.886, 8.601, 2.524], [10.099, 9.312, 10.116], [11.164, 14.646, 7.045], [9.371, 7.494, 12.212], [14.816, 6.367, 5.289], [5.285, 1.688, 2.603], [6.382, 5.385, 10.072], [1.034, 10.254, 6.657], [12.596, 11.914, 0.65], [3.508, 4.369, 2.862], [8.133, 11.046, 4.057], [9.399, 0.552, 3.506], [12.367, 13.122, 10.701], [10.216, 2.553, 14.244], [4.223, 8.692, 3.996], [10.987, 7.402, 14.762], [9.805, 6.973, 4.243], [8.845, 1.175, 10.295], [5.034, 13.307, 8.39], [13.536, 8.654, 13.036], [10.316, 4.426, 2.888], [3.167, 0.206, 9.6], [11.261, 7.874, 6.642], [0.87, 9.969, 11.689], [11.091, 0.767, 12.134], [6.667, 14.169, 14.767], [14.337, 2.77, 6.608], [4.997, 9.222, 10.471], [8.808, 4.038, 6.783], [13.664, 0.169, 3.378], [0.366, 4.499, 1.022], [2.5, 1.377, 7.074], [2.433, 10.051, 14.131], [0.815, 13.176, 9.172], [7.329, 8.495, 7.166], [2.332, 7.291, 10.67], [4.745, 4.957, 14.063], [0.222, 6.231, 13.634], [13.19, 2.484, 10.944], [0.098, 5.405, 10.843], [12.068, 8.378, 2.445], [13.593, 0.116, 14.055], [2.881, 7.246, 13.518], [10.527, 5.139, 11.02], [4.869, 2.409, 5.863], [3.985, 12.608, 2.563]], "Te": [[13.753, 0.374, 8.969], [9.676, 13.961, 14.613], [12.569, 1.91, 1.012], [1.506, 7.62, 7.391], [1.425, 3.892, 8.19], [4.453, 11.568, 12.714], [13.614, 9.017, 5.149], [1.947, 10.327, 3.928], [9.901, 13.231, 9.232], [4.63, 1.724, 11.471], [5.766, 10.602, 5.614], [11.527, 12.854, 3.155], [2.706, 0.359, 2.245], [5.14, 9.858, 1.598], [13.049, 5.775, 2.73], [7.084, 6.412, 5.078], [3.615, 13.702, 14.845], [12.811, 5.182, 6.977], [1.77, 6.657, 2.255], [7.453, 10.549, 9.68], [12.095, 4.591, 13.424], [6.513, 7.308, 12.3], [4.029, 13.925, 5.863], [4.962, 7.301, 8.276], [0.418, 1.782, 12.606], [9.114, 6.507, 8.566], [10.681, 2.594, 8.47], [7.885, 2.974, 3.902], [12.905, 7.299, 10.42], [8.587, 14.301, 5.918], [6.593, 2.833, 8.119], [13.493, 11.188, 8.758], [8.166, 3.569, 11.971], [6.588, 13.92, 2.846], [3.691, 4.521, 10.851], [5.69, 5.702, 1.72], [8.901, 5.684, 0.698], [14.304, 9.606, 1.058], [0.122, 13.303, 0.836], [9.823, 10.364, 6.323], [2.735, 3.193, 14.868], [11.702, 1.803, 4.746], [7.08, 10.724, 13.972], [6.59, 14.314, 11.713], [3.235, 11.071, 8.8], [0.044, 13.65, 5.541], [0.581, 12.88, 11.962], [6.475, 2.043, 0.052], [0.527, 2.761, 3.97], [9.569, 9.963, 0.62], [4.034, 5.115, 5.59], [11.373, 10.806, 12.358]]}}, "structure_relaxed_by_dft": {"cubic_cell_side_angstrom": 15.206, "positions_angstrom": {"Sb": [[12.781, 12.404, 6.145], [8.552, 12.474, 12.167], [7.952, 9.069, 2.614], [10.305, 9.441, 10.287], [11.421, 14.893, 7.223], [9.355, 7.807, 12.487], [15.195, 6.371, 5.295], [5.554, 1.696, 2.695], [6.376, 5.504, 10.17], [1.014, 10.201, 6.659], [12.882, 12.112, 0.874], [3.768, 4.126, 2.753], [8.398, 11.462, 4.287], [9.58, 0.562, 3.643], [12.555, 13.477, 10.946], [10.14, 2.747, 14.477], [4.354, 8.871, 4.249], [11.089, 7.901, 15.16], [10.012, 7.157, 4.473], [8.975, 1.347, 10.473], [5.113, 13.371, 8.48], [13.748, 8.911, 13.217], [10.753, 4.669, 3.12], [3.232, 0.142, 9.597], [11.475, 7.742, 6.933], [0.829, 10.251, 11.893], [11.05, 0.844, 12.469], [6.72, 14.537, 14.708], [14.659, 2.66, 6.708], [4.854, 9.362, 10.429], [8.959, 4.064, 6.924], [13.939, 0.213, 3.495], [0.574, 4.736, 0.96], [2.678, 1.293, 7.04], [2.35, 10.199, 14.38], [0.684, 13.576, 9.354], [7.644, 8.663, 7.3], [2.482, 7.546, 10.906], [4.9, 5.149, 14.269], [0.189, 6.406, 13.78], [13.447, 3.01, 11.677], [15.205, 5.523, 10.99], [12.256, 8.644, 2.506], [13.441, 0.061, 14.49], [2.848, 7.406, 13.76], [10.574, 5.422, 11.328], [5.12, 2.318, 5.905], [4.388, 12.86, 2.594]], "Te": [[13.943, 0.471, 9.493], [9.714, 14.201, 14.304], [12.302, 1.795, 1.211], [1.935, 7.61, 7.105], [1.523, 3.67, 8.311], [4.4, 11.586, 12.928], [13.915, 8.913, 5.352], [2.188, 10.638, 4.072], [10.042, 13.664, 9.563], [4.405, 1.799, 11.495], [6.04, 10.754, 5.797], [11.703, 12.991, 3.309], [2.971, 0.251, 2.208], [5.295, 9.893, 1.735], [13.303, 6.02, 2.656], [7.365, 6.425, 5.232], [3.687, 13.781, 15.104], [13.285, 5.146, 7.127], [1.779, 6.97, 2.117], [7.693, 10.633, 9.765], [12.187, 4.641, 13.762], [6.556, 7.429, 12.288], [4.332, 14.07, 5.916], [5.177, 7.419, 8.29], [0.146, 1.778, 13.343], [9.27, 6.456, 8.698], [10.861, 2.707, 8.788], [8.116, 3.045, 3.893], [13.136, 7.52, 10.684], [8.811, 14.538, 6.106], [6.708, 2.851, 8.204], [13.625, 11.573, 9.021], [8.288, 3.784, 12.202], [7.144, 13.627, 2.633], [3.685, 4.764, 10.941], [5.79, 5.738, 1.657], [9.346, 5.854, 0.887], [14.569, 9.791, 1.282], [0.009, 13.7, 0.921], [10.22, 10.278, 6.559], [2.779, 3.398, 14.866], [11.875, 1.688, 4.979], [6.98, 10.921, 14.143], [6.545, 14.557, 11.818], [3.183, 11.265, 8.876], [0.003, 13.824, 5.549], [0.625, 13.129, 12.169], [6.454, 2.128, 15.206], [0.524, 2.608, 4.02], [9.556, 10.311, 0.621], [4.198, 4.961, 5.497], [11.405, 10.904, 12.473]]}}, "run_times": ["melt and quench on a learned NEP in LAMMPS, and an anneal on PET-MAD-S 1.6, 6 runs (100 atoms): 1,393 to 1,902 s each on 4 vCPUs (AMD EPYC).", "r²SCAN+rVV10 relaxation in VASP, 5 runs (100 atoms): 757 to 2,739 s each on 16 vCPUs (AMD EPYC).", "r²SCAN response to a field in VASP, 2 runs (100 atoms): 3,946 to 4,266 s each on 16 vCPUs (AMD EPYC).", "r²SCAN+rVV10 force constants in VASP, 2 runs (100 atoms): 602 to 1,017 s each on 16 vCPUs (AMD EPYC).", "r²SCAN+rVV10 elastic constants in VASP, 5 runs (100 atoms): 838 to 1,742 s each on 16 vCPUs (AMD EPYC, Intel Xeon).", "HSE06 levels in VASP, 3 runs (100 atoms): 186 to 257 s each on 16 vCPUs (AMD EPYC).", "r²SCAN optical spectrum in VASP, 3 runs (100 atoms): 931 to 998 s each on 16 vCPUs (AMD EPYC).", "r²SCAN response to a field in VASP, with no result: 12,854 s on 16 vCPUs (AMD EPYC)."]}